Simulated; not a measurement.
{"formula": "Mg2Ni2Sn", "space_group": "Immm", "property": "electric field gradients and quadrupole couplings", "method": {"name": "r²SCAN", "program": "our DFT code", "known_error": "In our tests on 74 crystals, 83 quadrupole couplings of various elements lay typically 10% from the measured ones, and within 25% four times in five, though small ones can be far off."}, "notes": ["The gradients are for atoms at rest. Vzz is the tensor's principal value of largest size. A coupling is the size of eQVzz/h, for the isotope's tabulated quadrupole moment Q (Stone, IAEA, INDC(NDS)-0833, 2021).", "Spin–orbit coupling is left out, which can move the gradients at and beside Sn. In our tests it moved some heavy elements' by next to nothing, and Bi's in Bi₂Se₃ by over half.", "The gradient at Ni is less sure than the known error says. In our repeats of gradients over 0.3 × 10²¹ V/m² that passed our other checks, our DFT code's and VASP's sizes differed by over a quarter at 17 of 48 sites of Ni and 12 of 44 of Ir, against 4% of all others."], "caution": "Some of these results are doubtful; see the notes after them.", "values": {"sites": {"Mg": {"Vzz_1e21_V_per_m2": 0.89, "asymmetry": 0.74, "Vzz_axis": "along b", "isotope": "25Mg", "quadrupole_coupling_size_MHz": 4.27, "highest_NQR_line_MHz": 1.18}, "Ni": {"Vzz_1e21_V_per_m2": -1.37, "asymmetry": 0.52, "isotope": "61Ni", "quadrupole_coupling_size_MHz": 5.36, "highest_NQR_line_MHz": 2.79}, "Sn": {"Vzz_1e21_V_per_m2": 25.0, "asymmetry": 0.68}}}, "structure": {"cell": {"a": 4.129, "b": 5.207, "c": 7.695}, "sites": [["Mg", "4i", 0, 0, 0.3045], ["Ni", "4g", 0, 0.2726, 0], ["Sn", "2b", 0, 0.5, 0.5]], "relaxed_in": "r²SCAN", "starting_structure": "a calculated one from the Alexandria database"}, "ground_state": {"method": "r²SCAN", "program": "our DFT code", "energy_above_hull_meV_per_atom": 53, "magnetic_order": "none"}, "notes_on_the_results": {"notes": ["At Ni and Sn, a coarser mesh of k-points may change the gradient by up to a quarter, or by 0.04 × 10²¹ V/m² where it is small."]}, "run_times": {"this_property": ["Our DFT code, r²SCAN single point with electric field gradients (5 atoms, 4,800 k-points): 15 s on 16 vCPUs (AMD EPYC).", "Our DFT code, r²SCAN single point with electric field gradients (5 atoms, 2,304 k-points): 27 s on 4 vCPUs (AMD EPYC).", "Together these used 5.8 vCPU-minutes."]}}